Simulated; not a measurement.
{"formula": "Ta5Nb4Fe", "space_group": "P4/mmm", "property": "altermagnetism and spin splitting", "method": {"name": "r²SCAN", "program": "dft", "known_error": "Its classing of a given order agreed with a second analysis for all 137 antiferromagnets in our tests, so it is as sure as the calculated order and structure."}, "notes": ["The values leave out spin–orbit coupling.", "The remaining notes are on the crystal's structure and ground state.", "r²SCAN puts the magnetic metals Cr, Fe and Co too low in energy beside many of their compounds, so one that has been made can seem unstable, most of all where that element is among its competing phases.", "r²SCAN can give a metal moments that are too large, or that the real one lacks, and can choose the wrong order."], "caution": "The crystal's structure or ground state is in some doubt; see the notes after the results.", "values": {"is_altermagnet": false, "largest_spin_moment_within_a_sphere_μB": 1.95}, "structure": {"cell": {"a": 3.256, "c": 16.347}, "sites": [["Ta", "1a", 0, 0, 0], ["Ta", "2g", 0, 0, 0.2067], ["Ta", "2g", 0, 0, 0.4095], ["Nb", "2h", 0.5, 0.5, 0.1026], ["Nb", "2h", 0.5, 0.5, 0.3071], ["Fe", "1d", 0.5, 0.5, 0.5]], "relaxed_in": "r²SCAN", "starting_structure": "a calculated one from the Alexandria database"}, "ground_state": {"method": "r²SCAN", "program": "dft", "energy_above_hull_meV_per_atom": 38, "magnetic_order": "antiferromagnetic", "kind_of_order_is_decided_in_this_method": false}, "notes_on_the_results": {"notes": ["In the calculated order, spins are parallel out to 16.28 Å, and opposed in all of the Fe–Fe pairs at 16.35 Å and in none at 16.60 Å. The real crystal's pattern can be another.", "It isn't an altermagnet, since a translation takes one spin's atoms to the other's, which makes the two spins' bands the same at every k-point. None of the orders that were searched is one.", "The remaining notes are on the crystal's structure and ground state.", "The magnetic order is undecided, since the lowest states are too close to rank with confidence."]}}